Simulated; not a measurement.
{"property": "formation energy and charge levels of a defect in a 2D semiconductor or insulator", "host": "monolayer MoSSe (Janus 2H)", "formula": "MoSSe", "defect": "an adatom of Bi on the S face", "symbol": "Bi_ad", "series": ["Adatoms on the S face, in monolayer MoSSe, with what is put in changing", "Monolayers with Bi as an adatom, with the host changing"], "method": "Plane-wave PAW DFT in our DFT code, on a free-standing monolayer that repeats only in its plane, with no symmetry and no vibrations. r²SCAN+rVV10 made 107 rough relaxations in a cell of 48 sites at one k-point, from different sites, remade bonds, random moves and net spins, and from the lowest neutral shapes among 120 relaxations in a learned potential. The search had no starts from the learned potential PET-MAD. In 3,051 other cases its starts gave a neutral form over 0.1 eV (4% of a typical gap) below the other first starts' in 1.0%, and such a form of another defect in 2.4%. That test covered only neutral states. r²SCAN+rVV10 relaxed the lowest few at each charge in the main cell of 108 sites at Γ, and HSE06, which has no dispersion here, relaxed the lowest few of those, and each charge's shape at the next. r²SCAN+rVV10 also tried HSE06's lowest. rev-vdW-DF2 relaxed only r²SCAN+rVV10's lowest, or failing that HSE06's. Each of these three functionals has its own lattice, which is held. Forces were brought under 0.025 eV/Å. The charges from −2 to +2 were tried. The screened hybrid is a single point on HSE06's structure. It is r²SCAN with a share of exact exchange that follows the sheet's calculated screening, from 6% at short range to 100% at long range. Spin–orbit coupling is only in the values that name it, which are single points with any moment along the normal. Each listed charge's lowest state in the main cell was tested by our DFT code's search for lower electronic states. A charged cell is corrected to a lone defect by our own form of the dielectric-slab correction (after Komsa and others, Phys. Rev. X 4, 031044), with r²SCAN+rVV10's static polarisabilities and the far atoms' potentials.", "lab_check_and_known_error": "This kind missed its lab check for levels, sites and ionisation energies, and passed it for the type of doping. The levels were measured by tunnelling in Mo and W dichalcogenides on substrates, while these sheets are free, and are themselves uncertain by 0.1 to 0.35 eV. With spin–orbit shifts added, HSE06's one-electron levels missed 21 measured depths by 0.30 eV on average (14% of the gap, against a mark of 10%), mostly by being shallower, and ordered 87% of clearly different pairs rightly. Its charge transition levels missed 12 by 0.29 eV (15%), the screened hybrid's by 0.27 (14%), and both ordered only 55% rightly. HSE06 had the measured type of doping in 24 of 26 cases, and the site, shape or spin in 10 of 14, some of them measured on thicker crystals, and two hosts' ionisation energies missed by 3% on average. Before doubtful measurements were set aside those were 25 of 29, 10 of 15 and, for three hosts, 6%. No formation energy was checked against a measurement. In r²SCAN+rVV10, and mostly in Mo and W dichalcogenides, a cell about twice as large moved formation energies and levels by 0.02 eV on average (under 1% of the mean energy or gap), though a shallow carrier's can move by 0.2. In that functional VASP repeated 49 formation energies to 0.02 eV on average (0.7% of their mean size), and 99 levels to under 0.01 eV (0.3% of the gap). In 59 cases from across this kind, a search with three times the starts found an HSE06 state that was over 0.1 eV lower (4% of a typical gap) at 10 of 195 charges, by up to 0.85 eV, though at none in a Mo or W dichalcogenide.", "definitions": "A defect counts as named while its guests stay near their sites and no other atom leaves its own by most of a bond. Other defects of the same atoms, such as swaps, weren't searched in full. Charge transition levels are thermodynamic, between the lowest shapes and spins found at each charge, and include the weakly screened energy of charging a sheet in vacuum. Of the band gaps, only the screened hybrid's and G₀W₀'s have that energy too, so a level just beyond another method's edge (a negative depth) can be inside a free sheet's gap. The screened hybrid's depths can be a few tenths of an eV too large, as its gap is mostly wider than G₀W₀'s and lacks spin–orbit coupling. A substrate or a dielectric would narrow the gap, and make donors and acceptors shallower. A carrier spreads over the cell if its mean weight on the outer half of the atoms is over 60% of that on all. A charge that is only such a carrier isn't counted, and a method that doesn't hold a charge has no value for its levels. A defect that is positive at mid-gap acts as a donor, and one that is negative as an acceptor, while a neutral one may still be a deep trap. There two charges are given where a level lies within 0.1 eV, and a neutral defect's spread carrier counts as given up. The screening length is 2π times the in-plane polarisability. One-electron levels are Kohn–Sham eigenvalues above that method's valence band, aligned by the far atoms with no charge correction. They're among the ten bands on either side of the last filled one, less those that spread over the cell. Without spin or spin–orbit coupling each holds two electrons. HSE06's solid reservoirs have r²SCAN+rVV10's cells, which are scaled to its own minimum unless they hold layers, chains or molecules. In a limit that is rich in one of the host's elements, the monolayer sets the other's, and no further compound is considered. A method in which the monolayer is unstable against its elements has no such limits. Heights count from the bent sheet, and nearest atoms are in Å from the defect's middle, with z along the normal. Moments are Hirshfeld's. A small v is a vacancy.", "notes": ["Bi_ad(+1) ended with other moments in r²SCAN+rVV10 with spin–orbit coupling than it started with.", "Bi_ad(0) has its shortest bond at 3.43 Å in r²SCAN+rVV10, which has dispersion, against HSE06's 3.73.", "At the charge +2, HSE06 didn't hold a further hole at the defect.", "In HSE06 the level to the charge -1 lies well inside the conduction band, and isn't listed.", "At the charge -2, r²SCAN+rVV10 didn't hold a further electron at the defect."], "host_values": {"vacuum": "Energies count from the mean of the two faces' vacuum levels. In HSE06 that of the S face, at positive z, lies 0.78 eV above the Se face's.", "lattice_constants_Å": {"HSE06": [3.215], "r²SCAN+rVV10": [3.237], "rev-vdW-DF2": [3.236]}, "bonds_in_HSE06_Å": {"Mo–S": [2.4], "Mo–Se": [2.5]}, "band_gap_eV": {"HSE06": 2.1, "screened hybrid": 2.59, "r²SCAN+rVV10": 1.67, "rev-vdW-DF2": 1.61, "r²SCAN+rVV10 with spin–orbit coupling": 1.6, "G₀W₀ from r²SCAN, on HSE06's structure": 2.33}, "valence_band_from_the_vacuum_eV": {"HSE06": -6.07, "screened hybrid": -6.33, "r²SCAN+rVV10": -5.88, "rev-vdW-DF2": -5.86, "r²SCAN+rVV10 with spin–orbit coupling": -5.82}, "static_screening_length_in_r²SCAN+rVV10_Å": 46.3, "formation_energy_eV_per_formula_unit": {"HSE06": -2.58, "r²SCAN+rVV10": -2.38, "rev-vdW-DF2": -2.23}}, "formation_energy_when_neutral_eV": {"from solid Bi (R-3m)": {"HSE06": 2.23, "r²SCAN+rVV10": 2.2, "rev-vdW-DF2": 2.33}}, "energy_released_as_the_free_neutral_atom_joins_the_sheet_eV": {"HSE06": 0.07, "r²SCAN+rVV10": 0.35, "rev-vdW-DF2": 0.45}, "charge_with_the_Fermi_level_at_mid_gap": {"HSE06": "+1 or 0", "screened hybrid": "+1 or 0", "r²SCAN+rVV10": "+1 or 0", "rev-vdW-DF2": "+1 or 0"}, "charges_stable_within_the_gap": {"HSE06": [1, 0], "screened hybrid": [1, 0]}, "charge_transition_levels": [{"transition": "(+1/0)", "from_the_vacuum_eV": {"HSE06": -5.07, "screened hybrid": -5.13, "r²SCAN+rVV10": -5.11, "rev-vdW-DF2": -5.14, "r²SCAN+rVV10 with spin–orbit coupling": -5.12}, "above_the_valence_band_eV": {"HSE06": 0.99, "screened hybrid": 1.21, "r²SCAN+rVV10": 0.77, "rev-vdW-DF2": 0.72, "r²SCAN+rVV10 with spin–orbit coupling": 0.69}, "below_the_conduction_band_eV": {"HSE06": 1.11, "screened hybrid": 1.38, "r²SCAN+rVV10": 0.89, "rev-vdW-DF2": 0.89, "r²SCAN+rVV10 with spin–orbit coupling": 0.9}}], "agreement_of_the_methods": "HSE06, r²SCAN+rVV10 and rev-vdW-DF2 agree on the sign of the formation energy from the elements, and span 0.13 eV, or 6% of the largest. HSE06, screened hybrid, r²SCAN+rVV10 and rev-vdW-DF2 agree on its charge at mid-gap, though a level lies close to there. From the vacuum, the 4 functionals' (+1/0) levels span 0.07 eV, or 3% of HSE06's gap.", "states": [{"charge": 1, "method": "HSE06", "net_spin_μB": 2, "structure": "One Bi lies 2.55 Å beyond the sheet's outer plane of atoms, in line with a site of S along the normal, with 1 S at 2.59 Å.", "largest_moments_μB": ["Bi 1.78"], "Bader_charges_e": ["Bi +0.67"], "one_electron_levels_in_the_gap_eV": {"HSE06": ["1.90: up, empty, 33% on Bi, 33% on Mo, 22% on S, 12% on Se", "1.67 (×2): down, empty, 64% on Bi, 17% on Mo, 15% on S"], "r²SCAN+rVV10 with spin–orbit coupling": ["0.81 (×2): empty"]}, "charge_correction_eV": 0.96, "nearest_atoms": ["Bi 0.00 0.00 4.17", "S 0.02 -0.03 1.58", "S -1.59 2.77 1.62", "S -3.21 -0.03 1.62", "S 1.64 2.77 1.62", "S -1.60 -2.83 1.62", "S 3.26 -0.03 1.62", "S 1.64 -2.83 1.62"]}, {"charge": 0, "method": "HSE06", "net_spin_μB": 3, "structure": "One Bi lies 3.24 Å beyond the sheet's outer plane of atoms, in a hollow, with 3 S at 3.73 Å. No covalent bond's length joins the Bi to the sheet.", "largest_moments_μB": ["Bi 2.72"], "Bader_charges_e": ["Bi +0.10"], "one_electron_levels_in_the_gap_eV": {"HSE06": ["0.57 (×2): up, filled, 91% on Bi, 6% on S", "0.83: up, filled, 72% on Bi, 15% on S, 11% on Mo"], "r²SCAN+rVV10 with spin–orbit coupling": ["0.54: filled", "1.27: filled"]}, "nearest_atoms": ["Bi 0.00 0.00 4.84", "S -1.60 0.92 1.60", "S 0.01 -1.86 1.60", "S 1.62 0.92 1.60", "S -3.21 -1.86 1.60", "S 0.01 3.71 1.60", "S 3.22 -1.86 1.60"], "next_states_found": [{"higher_by_eV": {"HSE06": 0.24}, "net_spin_μB": 1, "structure": "One Bi lies 2.50 Å beyond the sheet's outer plane of atoms, in line with a site of S along the normal, with 1 S at 2.52 Å."}]}], "lowest_neutral_shapes_of_the_search": [{"method": "r²SCAN+rVV10, roughly, in the small cell", "above_the_lowest_eV": 0.0, "net_spin_μB": 3, "structure": "One Bi lies 2.88 Å beyond the sheet's outer plane of atoms, in a hollow, with 3 S at 3.43 Å. No covalent bond's length joins the Bi to the sheet."}, {"method": "r²SCAN+rVV10, roughly, in the small cell", "above_the_lowest_eV": 0.17, "net_spin_μB": 1, "structure": "One Bi lies 2.49 Å beyond the sheet's outer plane of atoms, in line with a site of S along the normal, with 1 S at 2.51 Å."}, {"method": "r²SCAN+rVV10, roughly, in the small cell", "above_the_lowest_eV": 0.39, "net_spin_μB": 1, "structure": "One Bi lies 2.59 Å beyond the sheet's outer plane of atoms, in a hollow, with 3 S at 3.13 (×2) and 3.24 Å."}], "run_times": ["r²SCAN+rVV10 single point in our DFT code (48 atoms): 18 s on 4 vCPUs (AMD EPYC).", "r²SCAN+rVV10 rough relaxations of the search, up to eight in turn, in our DFT code, 20 runs (49 atoms): 82 to 8,731 s each on 4 vCPUs (AMD EPYC, AMD EPYC 9755).", "relaxations with a learned potential, and not DFT (49 atoms): 3 s on one shared H100.", "r²SCAN+rVV10 single point in our DFT code, 5 runs (108 to 109 atoms): 32 to 218 s each on 16 vCPUs (AMD EPYC, AMD EPYC 9755, Intel Xeon 6975P-C).", "r²SCAN+rVV10 relaxation in our DFT code, 11 runs (109 atoms): 130 to 400 s each on 16 vCPUs (AMD EPYC 9755).", "HSE06 single point in our DFT code (108 atoms): 18 s on one H200.", "HSE06 relaxation in our DFT code, 9 runs (109 atoms): 12 to 40 s each on one H100.", "HSE06 search for a lower electronic state in our DFT code, 3 runs (109 atoms): 30 to 110 s each on one H100.", "r²SCAN+rVV10 search for a lower electronic state in our DFT code, 3 runs (109 atoms): 331 to 1,986 s each on 16 vCPUs (AMD EPYC 9755).", "screened hybrid single point in our DFT code (108 atoms): 24 s on one H200.", "screened hybrid single point with a search for a lower electronic state in our DFT code, 3 runs (109 atoms): 48 to 77 s each on one H100.", "rev-vdW-DF2 single point in our DFT code (108 atoms): 30 s on 16 vCPUs (AMD EPYC).", "rev-vdW-DF2 relaxation with a search for a lower electronic state in our DFT code, 3 runs (109 atoms): 145 to 180 s each on 16 vCPUs (AMD EPYC 9755, Intel Xeon 6975P-C).", "r²SCAN+rVV10 spin–orbit single point in our DFT code (108 atoms): 14 s on one H200.", "r²SCAN+rVV10 spin–orbit single point with a search for a lower electronic state in our DFT code, 3 runs (109 atoms): 23 to 90 s each on one H100."]}